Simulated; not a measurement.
{"formula": "RaBe3O4", "space_group": "P-62c", "property": "relaxed structure and formation energy", "method": {"name": "r²SCAN", "program": "dft", "known_error": "On oxides and halides in our tests, it missed measured formation enthalpies by 0.07 eV per atom and volumes by 1% on average."}, "notes": ["A learned potential took the relaxation's first steps, and DFT finished it. No distortion of lower symmetry was looked for, except any that an order of spins or orbitals brings, so the crystal may be unstable against one.", "The values with spin–orbit coupling rest on a further run, with no atom moved. All the others leave it out.", "The hull is built from a list of measured and predicted phases of these elements, in the same method. Most of those were relaxed by a learned potential and then loosely by DFT, which in a few left the potential's cell as it was.", "A label such as Be1 counts that element's sites, in the structure's order.", "The formation energy is relative to bcc Ra, hcp Be and O₂ molecules.", "Our list of phases has no other structure of this formula, so none was compared.", "Nearly all the compounds of Ra from which the hull is built are copies of like elements' compounds, so a missing competing phase is likelier than usual.", "Radium has no stable isotope, so this crystal is radioactive.", "The gap in r²SCAN is typically 20 to 30% too narrow, by our tests.", "With spin–orbit coupling a gap in r²SCAN is usually too narrow, so it needn't be nearer the real one than the gap without."], "structure": {"cell": {"a": 4.69, "c": 9.409}, "sites": [["Ra", "2c", "1/3", "2/3", 0.25], ["Be", "2a", 0, 0, 0], ["Be", "4f", "1/3", "2/3", 0.5704], ["O", "2d", "2/3", "1/3", 0.25], ["O", "6g", 0.332, 0, 0]], "relaxed_in": "r²SCAN", "before_relaxation": {"source": "a guess, made by putting other elements into another crystal's structure, with its cell estimated from like compounds, by learned potentials and a fit to DFT's volumes", "space_group": "P-62c", "cell": {"a": 4.714, "c": 9.455}, "sites": [["Ra", "2c", "1/3", "2/3", 0.25], ["Be", "2a", 0, 0, 0], ["Be", "4f", "1/3", "2/3", 0.5718], ["O", "2d", "2/3", "1/3", 0.25], ["O", "6g", 0.3331, 0, 0]]}}, "values": {"formation_energy_eV_per_atom": -2.855, "energy_above_hull_meV_per_atom": 10, "cohesive_energy_eV_per_atom": 5.88, "band_gap_eV": 4.22, "gap_is_direct": false, "least_direct_gap_eV": 4.53, "density_g_per_cm3": 5.87, "volume_Å3_per_atom": 11.2, "magnetic_order": "none", "formation_energy_with_spin_orbit_eV_per_atom": -2.856, "band_gap_with_spin_orbit_eV": 4.09, "least_direct_gap_with_spin_orbit_eV": 4.43, "dimensions_of_bonding": 3, "is_polar": false, "nearest_neighbours_Å": {"Be–O": 1.56, "Ra–O": 2.71}, "neighbours": {"Ra": "9 O (3 at 2.71 and 6 at 2.83 Å)", "Be1": "3 O at 1.56 Å [BeO₃ trigonal plane]", "Be2": "4 O (1 at 1.69 and 3 at 1.70 Å) [BeO₄ tetrahedron, angles 106 to 113°]", "O1": "2 Be at 1.69 Å (180° apart) and 3 Ra at 2.71 Å", "O2": "3 Be (1 at 1.56 and 2 at 1.70 Å) and 2 Ra at 2.83 Å"}, "shortest_distances_of_other_pairs_Å": {"Be–Be": 2.79, "Ra–Be": 3.02}, "lowest_mixture_of_other_formulas": [{"formula": "BeO", "space_group": "P6_3mc", "share_of_atoms": 0.75, "formation_energy_eV_per_atom": -2.978, "structure_is_from": "the Materials Project"}, {"formula": "RaO", "space_group": "Fm-3m", "share_of_atoms": 0.25, "formation_energy_eV_per_atom": -2.527, "structure_is_by_analogy": true}], "energy_above_that_mixture_meV_per_atom": 10}, "notes_on_the_results": {"notes": ["Through its 9 O, Ra shares faces with 2 Be, edges with 6 Be, and corners with 12 Ra and 6 Be. Through its 3 O, Be1 shares corners with 6 Ra and 6 Be (Be–O–Be 118°). Through its 4 O, Be2 shares a face with 1 Ra, edges with 3 Ra, and corners with 7 Be (Be–O–Be 118 to 180°).", "The relaxed crystal is itself among the listed phases, one built by analogy with a form of SrBe₃O₄.", "No moments survive from a start with parallel spins.", "The band gap is indirect, from K to Γ. The least direct gap lies at Γ."]}, "run_times": {"relaxation_and_ground_state": ["The learned potential PET-MAD, first guess at the structure, which DFT may not use (16 atoms): 14 s on 4 vCPUs (AMD EPYC).", "r²SCAN single point, 3 runs (16 atoms): from 9 s (75 k-points) to 31 s (75 k-points, spin-polarised) on 4 vCPUs (Intel Xeon), summing to 59 s.", "r²SCAN relaxation (16 atoms, 75 k-points, 7 steps): 24 s on 4 vCPUs (AMD EPYC).", "r²SCAN single point with band energies, 2 runs (16 atoms, 75 k-points): 12 s (bands at 6 k-points) and 30 s (bands at 57 k-points) on 4 vCPUs (Intel Xeon).", "r²SCAN+SOC single point with band energies, 2 runs (16 atoms, 75 k-points): 25 s (bands at 10 k-points) and 76 s (with a search for the band edges over many further k-points) on 16 vCPUs (Intel Xeon).", "Together these used 36 vCPU-minutes."]}}